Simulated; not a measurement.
{"material": "amorphous SiO₂/largely crystalline HfO₂ with an oxide layer of 50% Li and 50% P", "family": "dipole layers between amorphous silica and largely crystalline hafnia", "design": {"dopant": "Li", "codopant": "P", "share": 50}, "added_cations_1e14_per_cm2": {"Li": 3.63, "P": 3.63}, "method": "Learned potentials made this structure. NEP89 quenched the two films, and PET-MAD relaxed them, and then, with every mass set to 25 u, melted the middle of the stack at 5000 K, held it at 3200 K for 4.5 ps, cooled it to 1400 K in 9 ps and then to 100 K, and relaxed it. r²SCAN at 500 eV (PAW, Γ point, dipole correction) then relaxed it for up to 12 steps, towards 0.12 eV/Å. Atoms tagged 0 stayed where the potentials put them, and those tagged 2 moved as one body. The undoped stacks' and crystalline oxides' values were calculated beforehand in the DFT code, with the same PAW files. A threshold shift is the vacuum step of a blank, which is the same stack with a layer of HfO₂, less this stack's. In trials with P alone, no chain of bonds joined the silica to the hafnia in 3 of 16 cells. The shift of such a cell is that of two separate faces with the oxide between them, and not of a bonded gate stack.", "check_against_measurements": "This method missed its check: for six elements, differences between mean shifts were 0.32 V off, where 0.25 was allowed and predicting no change gives 0.44. That supports a large change's direction, and not its size. The other quantities are unchecked. No measured shift was compared for Li. No measured shift was compared for P.", "limits": "There is no silicon channel, gate metal or fixed charge, and the layer was put at the interface by hand. The potentials have no explicit long-range electrostatics. PET-MAD's energies favour large dipoles more than r²SCAN's do, so it probably exaggerates differences between layers. The slab's free faces can set its gap. The melt's height is fixed by an assumed volume for each oxide, which the added thickness mostly repeats.", "note": "This is one small glass. Its step scatters from glass to glass by 0.6 to 1.2 V, depending on the layer, so only the mean of many is a prediction. A state's shares are as the DFT code divides it among the atoms, and another division would give other shares.", "zero_of_the_shifts": "The blank only adds HfO₂ to HfO₂, which should shift nothing, yet its vacuum step lies 0.26 ± 0.05 V from that of the stack with no layer, for an unknown cause. So the zero of these shifts is unsure by about that much, and those from the blank were mostly more negative than the measured ones.", "threshold_shift_of_all_cells_V": {"mean": -0.717, "standard_error": 0.1, "cells": 127, "mean_from_the_stack_with_no_layer": -0.445}, "r2SCAN": {"vacuum_step_hafnia_less_silica_eV": -0.74, "slab_gap_eV": 4.016, "highest_filled_state_shares": {"O": 0.93, "Si": 0.04, "Hf": 0.0, "Li": 0.02, "P": 0.0}, "lowest_empty_state_shares": {"O": 0.4, "Si": 0.0, "Hf": 0.6, "Li": 0.0, "P": 0.0}, "threshold_shift_V": -0.211, "largest_force_left_eV_per_angstrom": 0.061, "dopants": {"Li": {"effective_coordination_number": 2.25, "oxygen_bond_angstrom": 1.919, "share_of_its_oxygens_on_Si": 0.4, "share_of_its_oxygens_on_Hf": 0.5}, "P": {"effective_coordination_number": 3.96, "oxygen_bond_angstrom": 1.54, "share_of_its_oxygens_on_Si": 0.12, "share_of_its_oxygens_on_Hf": 0.81}}, "Si_O_Si_bridges": 46, "oxygens_on_one_Si": 4, "O_O_bonds": 0}, "structure_from_the_learned_potentials": {"cell_angstrom": [10.5, 10.5, 29.0], "elements": "O O O O Si O O Si O O O Si O O Si O O Si O O O O O O O O O O Si O Si O Si O O Si O Si O O O O Si O Si O O Si O O Si Si Si O O Si O O O O O Si Si O Si Si O Si Si Si O O O O O O O O O O Hf Hf Hf Hf Hf O Hf O O Hf Hf O O O O O O O O Hf O O O Hf Hf O Hf O O Hf Hf O Hf O O Hf O O O O O O Hf O O Hf Hf Hf O O Hf Hf Hf O Hf O O O O O O O O O Li O P Li Li O O O Li P O O O O O O O P O P", "tags": "01000010101100001000110010110110011101110110101010101000111111100011011021212121222121112212122222112212122111122221211112211211211122221111122111111111111111111111", "positions_angstrom": [[1.927, 1.31, 7.669], [0.793, 0.388, 18.394], [3.949, 4.829, 5.897], [0.362, 1.265, 5.548], [1.901, 1.433, 6.036], [4.692, 8.739, 5.413], [7.21, 5.218, 12.589], [2.369, 4.428, 6.027], [0.068, 1.578, 12.253], [0.579, 6.617, 7.471], [3.183, 5.814, 9.838], [5.732, 5.325, 11.809], [9.398, 4.539, 7.248], [5.057, 4.369, 8.098], [8.849, 8.543, 6.093], [2.846, 0.21, 5.521], [0.898, 9.492, 11.974], [0.757, 1.27, 8.785], [10.086, 7.746, 5.372], [2.122, 8.178, 5.892], [8.863, 9.997, 12.359], [9.264, 3.546, 13.546], [7.41, 8.107, 5.46], [7.438, 3.297, 8.474], [5.484, 2.392, 9.836], [5.612, 6.641, 6.707], [4.954, 7.863, 9.434], [2.731, 8.309, 10.645], [5.364, 5.053, 6.667], [8.815, 3.626, 11.026], [5.288, 2.642, 13.047], [6.166, 9.104, 7.531], [8.04, 3.655, 6.997], [0.744, 4.009, 11.862], [0.002, 5.101, 9.561], [9.186, 8.592, 9.221], [9.86, 1.13, 7.98], [10.368, 0.013, 12.633], [6.931, 2.637, 12.753], [0.552, 2.614, 9.658], [2.357, 2.89, 5.474], [9.018, 10.186, 9.669], [8.029, 3.798, 12.482], [6.804, 4.389, 6.186], [0.213, 3.006, 13.015], [1.598, 4.3, 7.483], [4.729, 1.429, 12.061], [5.981, 8.136, 6.224], [6.816, 0.245, 11.06], [1.528, 5.65, 5.273], [5.445, 1.002, 10.671], [9.491, 1.085, 6.393], [6.083, 3.733, 9.222], [8.904, 10.156, 5.942], [3.611, 9.394, 7.719], [0.962, 7.053, 5.954], [4.823, 4.151, 12.507], [0.19, 8.188, 9.701], [8.027, 8.213, 10.384], [1.308, 0.038, 9.689], [6.22, 4.877, 10.315], [8.079, 9.79, 10.953], [3.862, 7.1, 10.398], [8.875, 8.168, 7.667], [4.966, 9.235, 8.61], [0.256, 5.11, 7.986], [4.87, 6.691, 11.707], [10.358, 3.809, 10.514], [3.306, 9.262, 6.12], [1.341, 9.094, 10.455], [4.796, 10.487, 9.613], [8.444, 2.309, 6.173], [2.602, 6.547, 23.665], [4.364, 9.096, 18.809], [2.598, 1.298, 23.668], [7.782, 0.073, 18.057], [6.1, 8.987, 23.724], [1.025, 3.546, 18.561], [4.347, 1.338, 21.714], [9.518, 5.891, 17.262], [9.601, 5.176, 22.194], [4.351, 2.591, 23.298], [0.852, 7.84, 23.296], [9.557, 4.006, 18.206], [7.849, 7.84, 23.295], [6.231, 2.818, 19.623], [0.894, 6.849, 19.566], [9.398, 0.11, 20.102], [7.85, 1.34, 21.713], [0.851, 2.59, 23.296], [1.055, 1.858, 19.695], [2.601, 8.988, 23.727], [0.647, 8.277, 17.831], [0.852, 4.061, 21.908], [0.846, 1.339, 21.712], [2.601, 3.739, 23.725], [9.599, 6.544, 23.666], [7.848, 6.59, 21.711], [2.657, 0.28, 20.069], [2.492, 9.655, 18.01], [6.099, 6.547, 23.666], [9.601, 3.736, 23.719], [8.336, 2.536, 17.742], [2.603, 10.426, 22.199], [9.583, 9.521, 18.422], [6.1, 1.298, 23.668], [6.1, 5.176, 22.195], [7.402, 4.857, 18.495], [9.668, 5.394, 19.948], [8.104, 6.755, 19.473], [4.346, 1.252, 19.529], [7.85, 9.313, 21.908], [6.1, 10.427, 22.198], [9.601, 8.984, 23.719], [6.101, 3.738, 23.722], [7.957, 1.515, 19.507], [4.348, 6.588, 21.709], [0.272, 8.324, 15.09], [8.062, 8.088, 17.968], [3.809, 0.79, 17.663], [6.283, 7.755, 19.738], [4.35, 4.061, 21.908], [4.35, 7.838, 23.296], [4.798, 2.554, 14.54], [1.064, 5.233, 15.14], [7.851, 2.591, 23.296], [6.329, 9.162, 18.262], [2.892, 4.405, 18.343], [4.35, 9.311, 21.909], [2.684, 5.563, 20.064], [0.52, 6.759, 16.393], [4.218, 7.273, 19.772], [9.602, 10.426, 22.196], [0.854, 9.312, 21.909], [2.601, 5.176, 22.195], [7.85, 4.063, 21.907], [6.124, 0.222, 19.965], [1.6, 5.912, 17.842], [3.052, 2.809, 19.622], [9.68, 7.961, 19.882], [9.635, 2.663, 19.882], [9.601, 1.294, 23.668], [0.85, 6.587, 21.711], [4.973, 3.975, 17.916], [4.316, 4.433, 14.843], [3.018, 8.071, 16.59], [0.391, 9.803, 15.489], [9.147, 1.631, 16.322], [3.879, 1.802, 15.969], [2.371, 8.156, 19.72], [5.545, 8.109, 16.649], [10.446, 3.268, 16.281], [3.143, 4.364, 8.949], [4.292, 7.196, 16.556], [5.642, 5.241, 20.038], [1.735, 10.211, 16.043], [0.145, 0.154, 14.215], [1.3, 2.93, 14.232], [4.308, 6.182, 15.469], [9.704, 10.203, 16.375], [4.228, 6.39, 17.952], [1.199, 3.764, 15.566], [2.536, 3.574, 16.309], [6.061, 4.218, 18.957]]}, "structure_after_r2SCAN": {"cell_angstrom": [10.5, 10.5, 29.0], "elements": "O O O O Si O O Si O O O Si O O Si O O Si O O O O O O O O O O Si O Si O Si O O Si O Si O O O O Si O Si O O Si O O Si Si Si O O Si O O O O O Si Si O Si Si O Si Si Si O O O O O O O O O O Hf Hf Hf Hf Hf O Hf O O Hf Hf O O O O O O O O Hf O O O Hf Hf O Hf O O Hf Hf O Hf O O Hf O O O O O O Hf O O Hf Hf Hf O O Hf Hf Hf O Hf O O O O O O O O O Li O P Li Li O O O Li P O O O O O O O P O P", "tags": "01000010101100001000110010110110011101110110101010101000111111100011011021212121222121112212122222112212122111122221211112211211211122221111122111111111111111111111", "positions_angstrom": [[1.927, 1.31, 7.669], [0.768, 0.114, 18.597], [3.949, 4.829, 5.897], [0.362, 1.265, 5.548], [1.901, 1.433, 6.036], [4.692, 8.739, 5.413], [7.137, 5.212, 12.616], [2.369, 4.428, 6.027], [-0.116, 1.468, 12.44], [0.579, 6.617, 7.471], [3.144, 5.862, 9.765], [5.67, 5.289, 11.82], [9.398, 4.539, 7.248], [5.057, 4.369, 8.098], [8.849, 8.543, 6.093], [2.846, 0.21, 5.521], [0.867, 9.485, 11.986], [0.757, 1.27, 8.785], [10.086, 7.746, 5.372], [2.122, 8.178, 5.892], [8.812, 9.829, 12.409], [9.196, 3.585, 13.598], [7.41, 8.107, 5.46], [7.438, 3.297, 8.474], [5.512, 2.38, 9.846], [5.612, 6.641, 6.707], [4.948, 7.876, 9.456], [2.716, 8.326, 10.66], [5.364, 5.053, 6.667], [8.788, 3.645, 11.066], [5.241, 2.602, 13.06], [6.166, 9.104, 7.531], [8.04, 3.655, 6.997], [0.713, 3.872, 11.939], [0.027, 5.046, 9.574], [9.178, 8.589, 9.227], [9.86, 1.13, 7.98], [10.293, -0.121, 12.757], [6.887, 2.629, 12.766], [0.524, 2.568, 9.709], [2.357, 2.89, 5.474], [9.017, 10.177, 9.711], [7.978, 3.805, 12.514], [6.804, 4.389, 6.186], [0.111, 2.924, 13.114], [1.598, 4.3, 7.483], [4.708, 1.399, 12.05], [5.981, 8.136, 6.224], [6.814, 0.213, 11.085], [1.528, 5.65, 5.273], [5.458, 0.988, 10.676], [9.491, 1.085, 6.393], [6.082, 3.729, 9.225], [8.904, 10.156, 5.942], [3.611, 9.394, 7.719], [0.962, 7.053, 5.954], [4.768, 4.097, 12.492], [0.178, 8.18, 9.705], [7.998, 8.183, 10.346], [1.302, 0.025, 9.676], [6.188, 4.866, 10.327], [8.062, 9.735, 10.974], [3.832, 7.111, 10.394], [8.875, 8.168, 7.667], [4.966, 9.235, 8.61], [0.256, 5.11, 7.986], [4.796, 6.646, 11.708], [10.346, 3.774, 10.563], [3.306, 9.262, 6.12], [1.318, 9.097, 10.469], [4.814, 10.495, 9.596], [8.444, 2.309, 6.173], [2.577, 6.25, 23.888], [4.337, 8.822, 19.04], [2.573, 1.001, 23.891], [7.758, -0.196, 18.271], [6.075, 8.69, 23.947], [0.996, 3.245, 18.76], [4.322, 1.04, 21.937], [9.478, 5.654, 17.581], [9.576, 4.879, 22.416], [4.325, 2.294, 23.521], [0.826, 7.542, 23.518], [9.527, 3.719, 18.447], [7.824, 7.543, 23.518], [6.201, 2.539, 19.867], [0.872, 6.564, 19.79], [9.381, -0.177, 20.317], [7.824, 1.043, 21.936], [0.826, 2.292, 23.519], [1.028, 1.563, 19.917], [2.576, 8.691, 23.95], [0.628, 8.011, 18.048], [0.827, 3.764, 22.13], [0.821, 1.042, 21.935], [2.576, 3.442, 23.948], [9.574, 6.247, 23.889], [7.822, 6.293, 21.934], [2.626, -0.005, 20.283], [2.469, 9.38, 18.2], [6.074, 6.25, 23.888], [9.576, 3.438, 23.942], [8.293, 2.258, 17.995], [2.578, 10.129, 22.422], [9.556, 9.248, 18.625], [6.075, 1.001, 23.891], [6.075, 4.879, 22.418], [7.36, 4.568, 18.73], [9.648, 5.099, 20.187], [8.09, 6.473, 19.67], [4.311, 0.961, 19.742], [7.825, 9.016, 22.131], [6.075, 10.13, 22.421], [9.576, 8.687, 23.942], [6.076, 3.441, 23.945], [7.926, 1.227, 19.742], [4.323, 6.291, 21.932], [0.243, 8.053, 15.292], [8.034, 7.822, 18.182], [3.795, 0.518, 17.86], [6.261, 7.465, 19.944], [4.325, 3.764, 22.131], [4.325, 7.541, 23.518], [4.735, 2.462, 14.549], [0.972, 5.007, 15.361], [7.826, 2.294, 23.519], [6.304, 8.891, 18.484], [2.842, 4.114, 18.546], [4.325, 9.014, 22.132], [2.654, 5.263, 20.269], [0.442, 6.507, 16.633], [4.198, 6.989, 19.993], [9.577, 10.129, 22.419], [0.829, 9.015, 22.132], [2.576, 4.879, 22.418], [7.825, 3.766, 22.13], [6.102, -0.064, 20.187], [1.567, 5.636, 18.042], [3.018, 2.517, 19.837], [9.656, 7.676, 20.088], [9.609, 2.383, 20.116], [9.576, 0.997, 23.891], [0.824, 6.29, 21.934], [4.94, 3.678, 18.142], [4.191, 4.25, 15.026], [2.99, 7.817, 16.821], [0.351, 9.544, 15.646], [9.062, 1.315, 16.596], [3.846, 1.558, 16.05], [2.346, 7.864, 19.936], [5.515, 7.855, 16.868], [10.369, 3.018, 16.469], [3.134, 4.371, 8.948], [4.265, 6.943, 16.778], [5.584, 4.953, 20.261], [1.69, 9.965, 16.201], [0.083, -0.141, 14.344], [1.163, 2.764, 14.359], [4.278, 5.958, 15.666], [9.675, 9.934, 16.554], [4.202, 6.121, 18.159], [1.106, 3.526, 15.739], [2.458, 3.31, 16.451], [6.021, 3.93, 19.189]]}, "run_times": ["melt and quench of 2 cells with the learned potential PET-MAD, 64 runs (164 atoms): 2,331 to 5,961 s each on 4 vCPUs (AMD EPYC, Intel Xeon).", "r²SCAN relaxation, 128 runs (164 atoms): 110 to 1,378 s each on 16 vCPUs (AMD EPYC, Intel Xeon).", "HSE06 single point, 4 runs (164 atoms): 411 to 694 s each on 16 vCPUs (AMD EPYC, Intel Xeon)."]}